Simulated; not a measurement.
{"formula": "MnSnTeO6", "space_group": "P321", "property": "electric field gradients and quadrupole couplings", "method": {"name": "r²SCAN+U (U = 1.7 eV on Mn)", "program": "dft", "known_error": "In our tests on 74 crystals, none a known magnet or with a U, 83 quadrupole couplings lay typically 10% from the measured ones, but small ones can be far off, and in four salts with nearly degenerate d orbitals Fe's Mössbauer splittings were mostly 1.6 to 3 times too large."}, "notes": ["The gradients are for atoms at rest. Vzz is the tensor's principal value of largest size. A coupling is the size of eQVzz/h, for the isotope's tabulated quadrupole moment Q (Stone, IAEA, INDC(NDS)-0833, 2021). A site's number counts its element's sites in the structure's order.", "Spin–orbit coupling is left out, which can move the gradients at and beside Sn and Te. In our tests it moved some heavy elements' by next to nothing, and Bi's in Bi₂Se₃ by over half.", "The gradients are those of the magnetic state, whose order, uneven filling of the orbitals or slight distortion can give a site a gradient or an asymmetry that the structure's symmetry forbids. Where it makes a site's atoms differ, the largest is given. An NQR line leaves out the hyperfine field of that order, which would split it.", "The remaining notes are on the crystal's structure and ground state.", "In our tests on oxides of divalent Mn or Ni, the gap in r²SCAN with a U was mostly too narrow, by up to 1.8 eV.", "r²SCAN+U can choose the wrong magnetic order, or give one to a crystal that really has none."], "caution": "Some of these results are doubtful; see the notes after them.", "values": {"sites": {"Mn": {"Vzz_1e21_V_per_m2": -1.13, "asymmetry": 0.13, "Vzz_axis": "at 48° to its shortest bond (to O)", "isotope": "55Mn", "quadrupole_coupling_size_MHz": 9.01, "highest_NQR_line_MHz": 2.7}, "Sn": {"Vzz_1e21_V_per_m2": -3.15, "asymmetry": 0.16}, "Te1": {"Vzz_1e21_V_per_m2": -1.48, "asymmetry": 0.0}, "Te2": {"Vzz_1e21_V_per_m2": 3.7, "asymmetry": 0.01}, "O1": {"Vzz_1e21_V_per_m2": 11.5, "asymmetry": 0.85, "isotope": "17O", "quadrupole_coupling_size_MHz": 7.12, "highest_NQR_line_MHz": 1.93}, "O2": {"Vzz_1e21_V_per_m2": -10.3, "asymmetry": 1.0, "isotope": "17O", "quadrupole_coupling_size_MHz": 6.4, "highest_NQR_line_MHz": 1.69}, "O3": {"Vzz_1e21_V_per_m2": -10.6, "asymmetry": 0.94, "isotope": "17O", "quadrupole_coupling_size_MHz": 6.57, "highest_NQR_line_MHz": 1.75}}}, "structure": {"cell": {"a": 8.827, "c": 4.809}, "sites": [["Mn", "3e", 0.3722, 0, 0], ["Sn", "3f", 0.7006, 0, 0.5], ["Te", "1a", 0, 0, 0], ["Te", "2d", "1/3", "2/3", 0.4913], ["O", "6g", 0.0951, 0.2073, 0.2249], ["O", "6g", 0.1254, 0.5908, 0.2712], ["O", "6g", 0.2243, 0.4548, 0.7144]], "relaxed_in": "r²SCAN+U (U = 1.7 eV on Mn)", "starting_structure": "a calculated one from the Open Quantum Materials Database"}, "ground_state": {"method": "r²SCAN+U", "program": "dft", "energy_above_hull_meV_per_atom": 0, "magnetic_order": "ferrimagnetic", "kind_of_order_is_decided_in_this_method": false}, "notes_on_the_results": {"notes": ["Among the atoms of Mn, Vzz lies along 3 different directions.", "By Löwdin's projections, Mn's d orbitals hold 5.18 electrons, and dxy + dx²−y² − (dxz + dyz)/2 − dz² is −0.01, with z along the axis of Vzz. These counts move charge from anions to cations, so they compare only between sites with like neighbours, and to about 0.03 electron. A positive imbalance makes Vzz more positive, but uneven p orbitals, which aren't counted, often outweigh it.", "Where the asymmetry is near 1, Vzz's sign and axis say little.", "The remaining notes are on the crystal's structure and ground state.", "The magnetic order is undecided, since the lowest states are too close to rank with confidence.", "The gap depends on the order: in r²SCAN+U and on the same k-points, another state, with opposed spins and no net moment, has a gap that is 0.23 eV wider."]}, "run_times": {"this_property": ["r²SCAN+U single point with electric field gradients (27 atoms, 144 k-points, spin-polarised): 73 s on 16 vCPUs (AMD EPYC).", "r²SCAN+U single point (27 atoms, 144 k-points, spin-polarised): 96 s on 16 vCPUs (AMD EPYC).", "Together these used 45 vCPU-minutes."]}}